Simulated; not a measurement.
{"material": "amorphous SiO₂/largely crystalline HfO₂ with an oxide layer of 75% Ac and 25% Eu", "family": "dipole layers between amorphous silica and largely crystalline hafnia", "design": {"dopant": "Eu", "codopant": "Ac", "share": 75}, "added_cations_1e14_per_cm2": {"Ac": 5.44, "Eu": 1.81}, "method": "Learned potentials made this structure. NEP89 quenched the two films, and PET-MAD relaxed them, and then, with every mass set to 25 u, melted the middle of the stack at 5000 K, held it at 3200 K for 4.5 ps, cooled it to 1400 K in 9 ps and then to 100 K, and relaxed it. r²SCAN in VASP at 420 eV (PAW, Γ point, dipole correction) then relaxed it for up to 12 steps, towards 0.12 eV/Å. Atoms tagged 0 stayed where the potentials put them, and those tagged 2 moved as one body. A threshold shift is the vacuum step of a blank, which is the same stack with a layer of HfO₂, less this stack's. The learned potential is poor for open 4f shells, so it melted Y in place of Eu, and only the DFT relaxation tells the two apart. There Eu is trivalent, with its 4f electrons held in the core, so their levels are left out of the gap. Our DFT code has no PAW file of Eu, Gd or Yb with 4f in the core, so VASP calculated these cells. The undoped ones are our DFT code's.", "check_against_measurements": "This method missed its check: for six elements, differences between mean shifts were 0.32 V off, where 0.25 was allowed and predicting no change gives 0.44. That supports a large change's direction, and not its size. The other quantities are unchecked. No measured shift was compared for Ac. No measured shift was compared for Eu.", "limits": "There is no silicon channel, gate metal or fixed charge, and the layer was put at the interface by hand. The potentials have no explicit long-range electrostatics. PET-MAD's energies favour large dipoles more than r²SCAN's do, so it probably exaggerates differences between layers. The slab's free faces can set its gap. The melt's height is fixed by an assumed volume for each oxide, which the added thickness mostly repeats.", "note": "This is one small glass. Its step scatters from glass to glass by 0.6 to 1.2 V, depending on the layer, so only the mean of many is a prediction. A state's shares are of its weight inside VASP's PAW spheres, and another division would give other shares.", "zero_of_the_shifts": "The blank only adds HfO₂ to HfO₂, which should shift nothing, yet its vacuum step lies 0.26 ± 0.05 V from that of the stack with no layer, for an unknown cause. So the zero of these shifts is unsure by about that much, and those from the blank were mostly more negative than the measured ones.", "threshold_shift_of_all_cells_V": {"mean": -0.591, "standard_error": 0.068, "cells": 127, "mean_from_the_stack_with_no_layer": -0.326}, "r2SCAN": {"vacuum_step_hafnia_less_silica_eV": -0.614, "slab_gap_eV": 4.543, "highest_filled_state_shares": {"Si": 0.0, "O": 0.9, "Hf": 0.06, "Ac": 0.03, "Eu": 0.01}, "lowest_empty_state_shares": {"Si": 0.17, "O": 0.39, "Hf": 0.08, "Ac": 0.19, "Eu": 0.17}, "threshold_shift_V": -0.805, "largest_force_left_eV_per_angstrom": 0.146, "dopants": {"Ac": {"effective_coordination_number": 6.12, "oxygen_bond_angstrom": 2.558, "share_of_its_oxygens_on_Si": 0.5, "share_of_its_oxygens_on_Hf": 0.5}, "Eu": {"effective_coordination_number": 5.66, "oxygen_bond_angstrom": 2.361, "share_of_its_oxygens_on_Si": 0.64, "share_of_its_oxygens_on_Hf": 0.27}}, "Si_O_Si_bridges": 42, "oxygens_on_one_Si": 13, "O_O_bonds": 0}, "structure_from_the_learned_potentials": {"cell_angstrom": [10.5, 10.5, 29.0], "elements": "Si O O Si Si Si Si O O Si Si O Si O O O O O O Si O O Si O O O O Si O Si O Si O O O O O O Si O O O Si O Si O Si Si O Si O Si Si O O Si O O O O O O O Si O Si O O O O O O O O O Hf Hf Hf O O O Hf O Hf O Hf O Hf Hf Hf O O O Hf O O Hf Hf O O Hf Hf O O O Hf O O Hf O O Hf O O O O O Hf Hf O O Hf O O Hf O O Hf Hf O O O O O O O O O O O Hf O O O Ac Eu Ac O Ac O O Ac O Eu O Ac O O O O O Ac O O", "tags": "00011000001101010111011001100101111101110100111110001101111001001010101012121222221222212211211211212121112211121121212211221222211121121121112211111111111111111111", "positions_angstrom": [[0.76, 0.581, 5.749], [4.452, 4.374, 7.914], [8.65, 3.185, 6.638], [4.349, 4.184, 11.972], [9.853, 5.121, 10.244], [4.683, 7.5, 6.448], [5.706, 1.906, 5.841], [0.191, 9.733, 6.455], [2.17, 0.05, 5.096], [8.631, 1.666, 6.048], [6.028, 8.484, 9.803], [4.575, 7.769, 10.22], [9.533, 9.768, 7.598], [9.782, 7.635, 15.663], [4.379, 6.017, 5.835], [0.618, 4.616, 11.193], [1.183, 1.844, 6.674], [0.999, 0.536, 11.543], [8.496, 5.02, 11.138], [8.072, 1.295, 12.459], [5.341, 3.475, 5.576], [5.567, 9.936, 9.129], [7.374, 4.346, 12.103], [3.704, 10.429, 7.351], [3.813, 7.754, 7.804], [2.824, 0.216, 13.504], [10.16, 6.679, 9.878], [9.352, 4.511, 7.241], [2.787, 3.875, 5.938], [1.502, 5.388, 12.352], [4.206, 8.718, 5.458], [9.841, 6.313, 16.607], [10.163, 10.084, 9.113], [0.679, 5.468, 13.728], [8.788, 1.594, 13.865], [6.837, 0.261, 12.83], [7.197, 1.58, 5.298], [6.834, 8.793, 11.148], [3.596, 3.385, 8.994], [7.664, 4.664, 13.668], [8.646, 0.603, 7.291], [3.806, 3.97, 10.454], [1.56, 3.396, 6.885], [2.054, 3.38, 8.43], [3.213, 7.624, 9.264], [5.851, 4.897, 11.78], [0.977, 7.538, 10.384], [1.291, 0.756, 13.193], [2.165, 8.738, 9.944], [7.62, 7.162, 7.597], [9.89, 1.242, 5.055], [4.726, 0.668, 8.381], [6.984, 9.124, 12.739], [1.114, 2.263, 13.654], [8.622, 8.436, 7.594], [10.275, 10.271, 10.749], [6.913, 7.319, 9.076], [3.979, 1.785, 9.275], [5.697, 8.436, 13.458], [9.582, 4.357, 8.837], [0.354, 4.46, 6.606], [10.485, 8.72, 11.254], [4.675, 0.869, 5.121], [4.265, 4.461, 6.29], [8.932, 0.513, 11.308], [3.661, 10.243, 5.726], [2.146, 6.462, 9.529], [8.454, 5.859, 7.012], [1.475, 7.005, 11.903], [5.608, 1.663, 7.458], [7.462, 2.706, 11.895], [6.298, 7.531, 6.71], [4.048, 4.155, 18.009], [6.397, 1.581, 23.942], [9.94, 8.528, 20.236], [4.959, 1.58, 22.417], [6.355, 1.247, 17.748], [10.214, 5.076, 22.412], [6.071, 10.329, 22.13], [8.842, 5.074, 23.881], [3.545, 6.836, 21.937], [10.209, 1.58, 22.414], [7.387, 1.322, 19.647], [4.956, 8.582, 22.422], [3.543, 10.333, 21.934], [7.544, 10.329, 23.515], [8.803, 3.32, 21.929], [3.28, 6.793, 19.917], [7.547, 6.828, 23.515], [7.547, 3.325, 23.513], [1.731, 3.054, 18.782], [1.793, 6.676, 18.504], [3.586, 8.585, 23.894], [0.742, 4.892, 18.841], [4.782, 5.104, 20.266], [8.797, 6.83, 21.93], [3.529, 10.28, 19.857], [8.571, 10.154, 19.734], [1.145, 8.58, 23.942], [9.93, 5.209, 20.293], [2.294, 6.83, 23.519], [8.274, 3.222, 19.768], [6.08, 3.328, 22.121], [9.694, 3.396, 18.384], [9.922, 10.151, 18.139], [3.487, 3.485, 19.78], [0.83, 3.328, 22.122], [6.402, 5.076, 23.942], [0.406, 1.59, 18.386], [1.972, 0.258, 18.627], [8.654, 5.348, 16.141], [2.296, 3.328, 23.516], [7.405, 5.087, 19.831], [2.235, 8.619, 20.054], [0.823, 6.83, 22.129], [7.365, 8.526, 19.913], [0.821, 10.331, 22.128], [8.466, 6.811, 19.785], [2.292, 10.331, 23.518], [8.838, 8.58, 23.885], [7.342, 9.906, 17.704], [5.847, 8.491, 18.337], [3.587, 1.58, 23.891], [3.552, 3.326, 21.933], [5.826, 5.112, 18.298], [6.072, 6.831, 22.131], [1.15, 5.077, 23.942], [10.208, 8.581, 22.414], [4.963, 5.077, 22.418], [7.068, 6.848, 17.956], [5.072, 8.402, 16.319], [9.805, 6.87, 18.17], [8.793, 10.331, 21.928], [2.2, 5.031, 20.268], [4.335, 1.645, 20.211], [6.398, 8.579, 23.945], [6.692, 3.256, 18.271], [4.735, 8.57, 20.223], [1.145, 1.583, 23.943], [9.905, 1.466, 20.197], [0.884, 8.63, 18.594], [0.138, 1.582, 16.402], [3.591, 5.079, 23.887], [8.837, 1.575, 23.887], [3.345, 10.284, 16.001], [9.162, 0.151, 15.803], [5.974, 3.107, 14.936], [4.907, 1.568, 16.346], [6.971, 6.951, 15.271], [2.422, 7.892, 14.307], [0.338, 10.161, 14.039], [3.038, 6.528, 16.217], [4.566, 3.051, 13.057], [0.137, 7.995, 13.649], [1.888, 8.66, 16.89], [3.528, 8.713, 12.482], [3.108, 5.15, 12.552], [7.656, 1.649, 16.272], [4.782, 10.3, 18.273], [5.556, 5.244, 16.097], [4.49, 6.843, 18.308], [10.044, 3.526, 14.852], [0.673, 5.323, 16.648], [8.294, 8.566, 13.508]]}, "structure_after_r2SCAN": {"cell_angstrom": [10.5, 10.5, 29.0], "elements": "Si O O Si Si Si Si O O Si Si O Si O O O O O O Si O O Si O O O O Si O Si O Si O O O O O O Si O O O Si O Si O Si Si O Si O Si Si O O Si O O O O O O O Si O Si O O O O O O O O O Hf Hf Hf O O O Hf O Hf O Hf O Hf Hf Hf O O O Hf O O Hf Hf O O Hf Hf O O O Hf O O Hf O O Hf O O O O O Hf Hf O O Hf O O Hf O O Hf Hf O O O O O O O O O O O Hf O O O Ac Eu Ac O Ac O O Ac O Eu O Ac O O O O O Ac O O", "tags": "00011000001101010111011001100101111101110100111110001101111001001010101012121222221222212211211211212121112211121121212211221222211121121121112211111111111111111111", "positions_angstrom": [[0.76, 0.581, 5.749], [4.452, 4.374, 7.914], [8.65, 3.185, 6.638], [4.261, 4.327, 11.884], [9.761, 5.246, 10.192], [4.683, 7.5, 6.448], [5.706, 1.906, 5.841], [0.191, 9.733, 6.455], [2.17, 0.05, 5.096], [8.631, 1.666, 6.048], [5.997, 8.468, 9.813], [4.502, 7.86, 10.242], [9.533, 9.768, 7.598], [9.088, 7.626, 15.384], [4.379, 6.017, 5.835], [0.456, 4.794, 11.24], [1.183, 1.844, 6.674], [0.906, 0.632, 11.373], [8.338, 5.263, 10.965], [7.752, 1.494, 12.124], [5.341, 3.475, 5.576], [5.566, 9.946, 9.13], [7.206, 4.472, 11.842], [3.704, 10.429, 7.351], [3.813, 7.754, 7.804], [2.5, 0.702, 13.434], [10.116, 6.78, 9.73], [9.352, 4.511, 7.241], [2.787, 3.875, 5.938], [1.42, 5.546, 12.353], [4.206, 8.718, 5.458], [9.036, 6.363, 16.399], [10.15, 10.114, 9.066], [0.704, 5.686, 13.798], [8.25, 1.77, 13.634], [6.438, 0.51, 12.259], [7.197, 1.58, 5.298], [6.882, 8.731, 11.122], [3.584, 3.388, 8.985], [7.512, 4.626, 13.411], [8.646, 0.603, 7.291], [3.669, 4.017, 10.424], [1.56, 3.396, 6.885], [2.054, 3.38, 8.43], [3.181, 7.643, 9.258], [5.704, 5.097, 11.567], [0.903, 7.608, 10.333], [0.973, 1.081, 13.0], [2.074, 8.787, 9.825], [7.62, 7.162, 7.597], [9.89, 1.242, 5.055], [4.726, 0.668, 8.381], [6.686, 9.425, 12.593], [0.612, 2.595, 13.238], [8.622, 8.436, 7.594], [10.138, 10.355, 10.678], [6.859, 7.304, 9.05], [3.986, 1.79, 9.277], [5.347, 8.774, 13.231], [9.582, 4.357, 8.837], [0.354, 4.46, 6.606], [10.359, 8.809, 11.206], [4.675, 0.869, 5.121], [4.265, 4.461, 6.29], [8.81, 0.64, 11.182], [3.661, 10.243, 5.726], [2.113, 6.487, 9.538], [8.454, 5.859, 7.012], [1.362, 7.141, 11.864], [5.608, 1.663, 7.458], [7.338, 2.887, 11.397], [6.298, 7.531, 6.71], [3.225, 4.3, 17.786], [5.465, 1.704, 23.692], [9.076, 8.656, 19.976], [4.027, 1.703, 22.166], [5.599, 1.329, 17.532], [9.283, 5.198, 22.162], [5.14, 10.452, 21.88], [7.91, 5.197, 23.63], [2.614, 6.958, 21.687], [9.277, 1.702, 22.164], [6.556, 1.492, 19.444], [4.025, 8.704, 22.172], [2.612, 10.456, 21.684], [6.613, 10.451, 23.264], [7.872, 3.442, 21.679], [2.4, 6.92, 19.673], [6.615, 6.95, 23.265], [6.616, 3.447, 23.262], [0.894, 3.161, 18.604], [0.956, 6.789, 18.259], [2.654, 8.708, 23.644], [-0.096, 4.993, 18.63], [3.909, 5.226, 20.05], [7.866, 6.952, 21.68], [2.655, 10.419, 19.618], [7.717, 10.275, 19.492], [0.213, 8.703, 23.692], [9.052, 5.319, 20.049], [1.363, 6.952, 23.269], [7.444, 3.357, 19.501], [5.148, 3.451, 21.871], [8.886, 3.493, 18.148], [9.106, 10.303, 17.878], [2.638, 3.62, 19.54], [-0.101, 3.45, 21.871], [5.471, 5.198, 23.692], [-0.423, 1.709, 18.136], [1.147, 0.393, 18.377], [7.804, 5.431, 15.98], [1.364, 3.45, 23.266], [6.545, 5.192, 19.596], [1.38, 8.747, 19.751], [-0.108, 6.952, 21.878], [6.508, 8.632, 19.824], [-0.11, 10.453, 21.878], [7.601, 6.938, 19.545], [1.36, 10.454, 23.268], [7.906, 8.702, 23.635], [6.512, 9.979, 17.709], [5.015, 8.63, 18.251], [2.656, 1.703, 23.641], [2.621, 3.449, 21.683], [5.007, 5.251, 18.074], [5.14, 6.953, 21.881], [0.219, 5.2, 23.692], [9.277, 8.703, 22.164], [4.032, 5.2, 22.168], [6.259, 7.012, 17.84], [4.393, 8.563, 16.219], [8.971, 7.002, 17.933], [7.862, 10.453, 21.678], [1.343, 5.161, 20.036], [3.449, 1.778, 19.998], [5.466, 8.702, 23.695], [5.913, 3.401, 17.924], [3.839, 8.705, 20.036], [0.213, 1.706, 23.693], [9.054, 1.575, 19.969], [0.021, 8.735, 18.302], [-0.403, 1.774, 16.147], [2.659, 5.201, 23.637], [7.906, 1.697, 23.637], [2.553, 10.517, 15.867], [8.623, 0.258, 15.391], [5.737, 3.368, 14.964], [4.301, 1.729, 16.099], [6.247, 7.346, 15.214], [2.129, 8.38, 14.143], [0.043, 10.472, 13.836], [2.373, 6.656, 16.006], [4.57, 3.182, 12.921], [-0.072, 8.22, 13.622], [0.936, 8.778, 16.561], [3.207, 9.283, 12.271], [3.015, 5.259, 12.49], [7.037, 1.588, 16.159], [3.959, 10.442, 18.099], [4.823, 5.514, 15.948], [3.674, 6.979, 18.136], [9.603, 3.744, 14.6], [-0.135, 5.377, 16.486], [7.905, 9.18, 13.621]]}, "run_times": ["melt and quench of 2 cells with the learned potential PET-MAD, 64 runs (164 atoms): 3,180 to 7,196 s each on 4 vCPUs (AMD EPYC).", "r²SCAN relaxation in VASP, 128 runs (164 atoms): 1,221 to 12,076 s each on 16 vCPUs (AMD EPYC, Intel Xeon).", "HSE06 single point in VASP, 4 runs (164 atoms): 1,514 to 2,201 s each on 16 vCPUs (AMD EPYC)."]}